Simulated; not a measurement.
{"formula": "LiBr7", "space_group": "P-1", "property": "spin–orbit splittings at the band edges", "method": {"name": "r²SCAN with spin–orbit coupling", "program": "dft", "known_error": "In our tests on 11 semiconductors with no atom heavier than tellurium, r²SCAN's split-off energies were typically 5% under the measured ones (in Carrier and Wei, arXiv:cond-mat/0403409), while its gaps are usually too narrow, and its spin splittings have had only one test against measurement (Sakano et al., arXiv:1205.3005)."}, "notes": ["The bands, and so the gap, were made self-consistent with spin–orbit coupling, with no atom moved.", "The crystal has an inversion, which with time reversal keeps every level twofold, so no band's spins are split.", "Coordinates of k are in the reciprocal axes of the conventional cell.", "The remaining notes are on the crystal's structure and ground state.", "The gap of a halide in r²SCAN+rVV10 is typically 25 to 35% too narrow, by our tests."], "caution": "The crystal's structure or ground state is in some doubt; see the notes after the results.", "structure": {"cell": {"a": 8.337, "b": 7.559, "c": 8.612, "alpha": 96.98, "beta": 101.01, "gamma": 66.23}, "sites": [["Li", "2i", 0.2066, 0.4757, 0.1486], ["Br", "2i", 0.0648, 0.2256, 0.9684], ["Br", "2i", 0.0973, 0.2384, 0.2659], ["Br", "2i", 0.1454, 0.2483, 0.573], ["Br", "2i", 0.1739, 0.7377, 0.4177], ["Br", "2i", 0.464, 0.7588, 0.8181], ["Br", "2i", 0.4638, 0.7526, 1.0969], ["Br", "2i", 0.5304, 0.2552, 0.5796]], "relaxed_in": "r²SCAN+rVV10", "starting_structure": "a calculated one from the Open Quantum Materials Database"}, "values": {"r²SCAN_gap_without_the_coupling_eV": 1.49, "r²SCAN_gap_with_the_coupling_eV": 1.46, "valence_top_at": "near k = (0.38, −0.06, 0.27)", "conduction_bottom_at": "near k = (0.5, 0.17, −0.58)", "valence_spin_splitting_meV": 0, "valence_spin_splitting_coefficient_α_eV_Å": 0, "conduction_spin_splitting_meV": 0, "conduction_spin_splitting_coefficient_α_eV_Å": 0}, "ground_state": {"method": "r²SCAN+rVV10", "program": "dft", "energy_above_hull_meV_per_atom": 38, "magnetic_order": "none"}, "notes_on_the_results": {"notes": ["Without the coupling, neither edge is a threefold level that lies clear of the other bands, so no split-off energy is given.", "The remaining notes are on the crystal's structure and ground state.", "The crystal's relaxation moved far from the starting structure."]}, "run_times": {"this_property": ["r²SCAN single point (16 atoms, 3×3×3 k-mesh): 16 s on 4 vCPUs (Intel Xeon).", "r²SCAN single point (16 atoms, 100 k-points): 6 s on 16 vCPUs (AMD EPYC).", "r²SCAN single point with band energies, 4 runs (16 atoms, 3×3×3 k-mesh): from 7 s (bands at 15 k-points) to 29 s (bands at 108 k-points) on 16 vCPUs, summing to 61 s.", "r²SCAN+SOC single point with band energies (16 atoms, 3×3×3 k-mesh, with a search for the band edges over many further k-points): 21 s on 16 vCPUs (Intel Xeon).", "Together these used 25 vCPU-minutes."]}}